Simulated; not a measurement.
{"formula": "C18H11O7PRe2", "space_group": "P-1", "property": "Bader charges", "method": {"name": "r²SCAN+rVV10, with Bader's analysis of the density", "program": "our DFT code", "known_error": "In our tests on over 100 crystals, our DFT code's and VASP's mean charges of an element differed by 0.01 e in the median, and by about 0.3 e at most, in perchlorates, where our DFT code's match a calculation with all the electrons."}, "notes": ["Sites are numbered by element in the order of the structure's list, and are given only where an element's atoms differ by 0.05 e or more.", "A Bader charge is not an oxidation state: in a salt it's usually smaller, and in an alloy it also counts how the atoms share the space.", "Our own script averages the atoms' charges, and gives any maximum of the density on a bond between two like atoms of a non-metal or metalloid to those atoms.", "The values leave out spin–orbit coupling.", "The remaining notes are on the crystal's structure and ground state.", "In a crystal of molecules, the gap in r²SCAN+rVV10 was typically 35 to 45% narrower than by G₀W₀ in our tests."], "structure": {"cell": {"a": 9.365, "b": 9.905, "c": 11.211, "alpha": 103.48, "beta": 92.93, "gamma": 108.27}, "sites": [["Re", "2i", 0.1718, 0.2916, 0.35], ["Re", "2i", 0.2519, 0.469, 0.156], ["H", "2i", 0.0183, 0.9143, 0.8859], ["H", "2i", 0.0386, 0.9634, 0.2852], ["H", "2i", 0.2574, 0.0027, 0.4605], ["H", "2i", 0.291, 0.2728, 0.8746], ["H", "2i", 0.318, 0.9399, 0.0528], ["H", "2i", 0.3094, 0.1153, 0.6741], ["H", "2i", 0.3329, 0.7815, 0.8522], ["H", "2i", 0.3272, 0.8672, 0.662], ["H", "2i", 0.3991, 0.9776, 0.3689], ["H", "2i", 0.432, 0.1499, 0.476], ["H", "2i", 0.4822, 0.2814, 0.291], ["C", "2i", 0.0046, 0.365, 0.3446], ["C", "2i", 0.0443, 0.3725, 0.065], ["C", "2i", 0.094, 0.1135, 0.1629], ["C", "2i", 0.1139, 0.2277, 0.4945], ["C", "2i", 0.1233, 0.0474, 0.2559], ["C", "2i", 0.1994, 0.6382, 0.2417], ["C", "2i", 0.2802, 0.1074, 0.3119], ["C", "2i", 0.3, 0.4788, 0.4536], ["C", "2i", 0.304, 0.117, 0.9765], ["C", "2i", 0.3022, 0.1659, 0.8697], ["C", "2i", 0.3169, 0.9788, 0.9701], ["C", "2i", 0.3234, 0.5428, 0.0197], ["C", "2i", 0.3122, 0.0768, 0.7567], ["C", "2i", 0.3456, 0.0572, 0.4111], ["C", "2i", 0.3258, 0.8896, 0.857], ["C", "2i", 0.3228, 0.9384, 0.7504], ["C", "2i", 0.3642, 0.2179, 0.2582], ["C", "2i", 0.4603, 0.5503, 0.2479], ["P", "2i", 0.2654, 0.224, 0.1193], ["O", "2i", 0.0741, 0.6851, 0.9912], ["O", "2i", 0.0812, 0.1887, 0.5816], ["O", "2i", 0.0964, 0.592, 0.6584], ["O", "2i", 0.162, 0.7339, 0.2928], ["O", "2i", 0.3678, 0.5895, 0.9381], ["O", "2i", 0.379, 0.591, 0.5155], ["O", "2i", 0.4198, 0.4022, 0.6981]], "relaxed_in": "r²SCAN+rVV10", "starting_structure": "a measured one from the Crystallography Open Database"}, "values": {"mean_charges_e": {"Re": 1.15, "H": 0.08, "C": 0.19, "P": 1.81, "O": -1.2}, "charges_of_unlike_sites_e": {"Re1": 1.17, "Re2": 1.12, "H1": 0.11, "H2": 0.13, "H3": 0.04, "H4": 0.07, "H5": 0.07, "H6": 0.06, "H7": 0.09, "H8": 0.06, "H9": 0.04, "H10": 0.05, "H11": 0.12, "C1": 0.87, "C2": 0.9, "C3": -0.83, "C4": 0.91, "C5": -0.15, "C6": 0.89, "C7": -0.11, "C8": 0.88, "C9": -0.65, "C10": -0.04, "C11": -0.03, "C12": 0.87, "C13": -0.04, "C14": 0.01, "C15": -0.03, "C16": -0.05, "C17": -0.84, "C18": 0.92}, "mean_basin_volumes_Å3": {"Re": 15.3, "H": 6.6, "C": 11.0, "P": 10.6, "O": 19.5}}, "ground_state": {"method": "r²SCAN+rVV10", "program": "our DFT code", "energy_above_hull_meV_per_atom": 308, "magnetic_order": "none"}, "notes_on_the_results": {"notes": ["The basins leave out 6% of the cell, where the density is under 0.001 electrons per bohr³.", "The remaining notes are on the crystal's structure and ground state.", "Its volume ends 8% smaller than in the measured structure from which it began. The calculation leaves out thermal and zero-point expansion."]}, "run_times": {"this_property": ["Our DFT code, r²SCAN+rVV10 single point with Bader charges (78 atoms, 48 k-points): 1.9 min on 16 vCPUs (Intel Xeon)."]}}